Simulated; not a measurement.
{"series": "XPS lines: one dangling bond's passivants (at H148, a dangling bond on Si, backed by two N and one O) in a stack of Si₄O₅N₂ on Si(001), by the passivant", "what_changes": "the passivant. The atom with the hole differs too, as each member says", "about": "These values are gathered from the members' own records, and the series may have further members that aren't given here. A pair of members is compared in the methods that have both. The methods disagree on it if two put it in opposite orders, each by more than any stated margin, and it's otherwise too close to tell if one is within that margin. Signs are counted likewise. A percentage is null where the mean size is within the margin. Agreement between methods doesn't show that they're right.", "quantities": [{"quantity": "the change that the defect makes in an atom's O 1s binding energy, in eV, with the defect in charge 0", "methods_and_checks": ["XPS binding energies by ΔSCF in VASP 6.6.1, with plane waves to 420 eV and PAW potentials, in the screened hybrid HSE06, the meta-GGA r²SCAN and the GGA PBEsol, each self-consistent. A binding energy is the total energy with one core electron taken from one atom, less the ground state's, with the atoms held. The valence electrons relax about the hole. The hole is spherical and has no spin, and the other core electrons are frozen, so there are no multiplets, spin–orbit splittings, satellites or widths. The structures were relaxed beforehand in our DFT code's HSE06. The runs have the one k-point (¼, ¼, ¼). The electron leaves the cell, and the hole's periodic images are removed by this study's own solution of Komsa and Pasquarello's model, with the layers' calculated optical permittivities. That leaves a lone hole at its nearest interface, with the thick layer on each side going on for ever, and with any layer of under 8.5 Å between them as it is. No layer has free carriers. The defect has the lowest form that a search found near its site, from starts that were built by rule or proposed by learned potentials. It's named as it was built, and its bonds show what it became. Only a few of the added and near atoms have a hole. Most near ones were picked for a bond to an added atom or for the largest change of their potential in our DFT code, so they aren't typical. Each charge has the spin that a search for lower electronic states found in our DFT code, and keeps it with the hole. Of the charges that stayed at the defect, those given are up to three that HSE06 has lowest as the Fermi level crosses the gap of Si, with the one at its top, and the neutral one of a bare O vacancy. None under −4 was tried, and those over +4 only for some impurities and added protons. The defect's own images are removed by that model too, with static permittivities, and its cell is lined up with the clean stack at the far atoms. Each binding energy is calculated as a difference from the same line in a gas, and put on an absolute scale by the measured O 1s at 539.9 eV in H₂O (as given in Huang, J. Chem. Theory Comput., 20, 7990, 2024). A shift uses no measured value. The valence edge of Si is its bulk's, at the layer's middle in the clean stack, in each functional's own bands, and a crystal's includes spin–orbit coupling. Its distance from this cell's last filled level is our DFT code's, with r²SCAN's for PBEsol. A measurement from the Fermi level is higher by that level's height over the edge. Against measurements, this study's HSE06 values (r²SCAN's at metals) were off on average by 0.32 eV (28.4%) in 55 shifts of atoms at interfaces or defects (with the right sign in 50 of the 51 of 0.3 eV or more), 0.33 eV (12.1%) in 16 shifts between layers (with the right sign in 16 of the 16 of 0.3 eV or more) and 0.42 eV (42% of a typical shift of 1 eV) in 38 lines counted from another element's or from a metal's Fermi level. Our marks are 25% with nine right signs in ten for each of the first two groups, and 0.5 eV for the third. By those, the first misses. Without GeO₂'s values, whose miss led us to change Ge's PAW file, the first group was 0.29 eV (26.6%) off, and the first misses. 49 more measured values have no calculated one. A measured peak's assignment to a bonding is itself often inferred, and some were measured on another shell, as Ga's and Ge's 3d. Of the shifts in the first two groups, O's 12 were 0.50 eV (32.1%) off. As a test of the frozen core, HSE06's shifts between gas molecules were set against all-electron ΔSCF in PySCF: O 1s was, on average over 15 shifts, 0.02 eV (1%) off. Each value is one atom's, in one small model, and atoms of one bonding differ by a few tenths of an eV in a glass. The core is frozen but for the hole."], "members": [{"member": "a dangling bond on Si, backed by two N and one O, with B in place of the Si (built at H148 and Si147), 4.0 Å into the amorphous Si₄O₅N₂ from interface 1: O186, bonded to the added B, with bonds to one B and one Si", "HSE06": 0.11, "r²SCAN": 0.11, "PBEsol": 0.13}, {"member": "a dangling bond on Si, backed by two N and one O, with Cl (built at H148), 4.2 Å into the amorphous Si₄O₅N₂ from interface 1: O186, 2.1 Å from the defect's centre, with bonds to two Si", "HSE06": 0.27, "r²SCAN": 0.27, "PBEsol": 0.25}, {"member": "a dangling bond on Si, backed by two N and one O, with F (built at H148), 4.1 Å into the amorphous Si₄O₅N₂ from interface 1: O186, 1.9 Å from the defect's centre, with bonds to two Si", "HSE06": 0.32, "r²SCAN": 0.3, "PBEsol": 0.3}, {"member": "a dangling bond on Si, backed by two N and one O, with OH (built at H148), 4.2 Å into the amorphous Si₄O₅N₂ from interface 1: O209, 2.5 Å from the defect's centre, with bonds to two Si", "HSE06": 0.21, "r²SCAN": 0.21, "PBEsol": 0.21}], "agreement": {"margin": 0.1, "all methods": {"on_each_member's_sign": {"agree": 4, "disagree": 0}, "on_each_pair's_order": {"agree": 2, "disagree": 0, "too_close_to_tell": 4}}, "r²SCAN against HSE06": {"on_each_member's_sign": {"agree": 4, "disagree": 0}, "on_each_pair's_order": {"agree": 2, "disagree": 0, "too_close_to_tell": 4}, "mean_difference": -0.005, "mean_absolute_difference_as_percent_of_the_mean_size": 2.2, "mean_absolute_difference_in_changes_between_members_as_percent_of_their_mean_size": 8.7}, "PBEsol against HSE06": {"on_each_member's_sign": {"agree": 4, "disagree": 0}, "on_each_pair's_order": {"agree": 2, "disagree": 0, "too_close_to_tell": 4}, "mean_difference": -0.005, "mean_absolute_difference_as_percent_of_the_mean_size": 6.6, "mean_absolute_difference_in_changes_between_members_as_percent_of_their_mean_size": 20.3}}}, {"quantity": "the change that the defect makes in an atom's Si 2p binding energy, in eV, with the defect in charge 0", "methods_and_checks": ["XPS binding energies by ΔSCF in VASP 6.6.1, with plane waves to 420 eV and PAW potentials, in the screened hybrid HSE06, the meta-GGA r²SCAN and the GGA PBEsol, each self-consistent. A binding energy is the total energy with one core electron taken from one atom, less the ground state's, with the atoms held. The valence electrons relax about the hole. The hole is spherical and has no spin, and the other core electrons are frozen, so there are no multiplets, spin–orbit splittings, satellites or widths. The structures were relaxed beforehand in our DFT code's HSE06. The runs have the one k-point (¼, ¼, ¼). The electron leaves the cell, and the hole's periodic images are removed by this study's own solution of Komsa and Pasquarello's model, with the layers' calculated optical permittivities. That leaves a lone hole at its nearest interface, with the thick layer on each side going on for ever, and with any layer of under 8.5 Å between them as it is. No layer has free carriers. The defect has the lowest form that a search found near its site, from starts that were built by rule or proposed by learned potentials. It's named as it was built, and its bonds show what it became. Only a few of the added and near atoms have a hole. Most near ones were picked for a bond to an added atom or for the largest change of their potential in our DFT code, so they aren't typical. Each charge has the spin that a search for lower electronic states found in our DFT code, and keeps it with the hole. Of the charges that stayed at the defect, those given are up to three that HSE06 has lowest as the Fermi level crosses the gap of Si, with the one at its top, and the neutral one of a bare O vacancy. None under −4 was tried, and those over +4 only for some impurities and added protons. The defect's own images are removed by that model too, with static permittivities, and its cell is lined up with the clean stack at the far atoms. Each binding energy is calculated as a difference from the same line in a gas, and put on an absolute scale by the measured Si 2p at 107.3 eV in SiH₄ (as given in Ozaki, arXiv:1607.05544, 2016). A shift uses no measured value. The valence edge of Si is its bulk's, at the layer's middle in the clean stack, in each functional's own bands, and a crystal's includes spin–orbit coupling. Its distance from this cell's last filled level is our DFT code's, with r²SCAN's for PBEsol. A measurement from the Fermi level is higher by that level's height over the edge. Against measurements, this study's HSE06 values (r²SCAN's at metals) were off on average by 0.32 eV (28.4%) in 55 shifts of atoms at interfaces or defects (with the right sign in 50 of the 51 of 0.3 eV or more), 0.33 eV (12.1%) in 16 shifts between layers (with the right sign in 16 of the 16 of 0.3 eV or more) and 0.42 eV (42% of a typical shift of 1 eV) in 38 lines counted from another element's or from a metal's Fermi level. Our marks are 25% with nine right signs in ten for each of the first two groups, and 0.5 eV for the third. By those, the first misses. Without GeO₂'s values, whose miss led us to change Ge's PAW file, the first group was 0.29 eV (26.6%) off, and the first misses. 49 more measured values have no calculated one. A measured peak's assignment to a bonding is itself often inferred, and some were measured on another shell, as Ga's and Ge's 3d. Of the shifts in the first two groups, Si's 36 were 0.20 eV (10.8%) off. As a test of the frozen core, HSE06's shifts between gas molecules were set against all-electron ΔSCF in PySCF: Si 2p was, on average over 5 shifts, 0.26 eV (12%) too large. Each value is one atom's, in one small model, and atoms of one bonding differ by a few tenths of an eV in a glass. The core is frozen but for the hole."], "members": [{"member": "a dangling bond on Si, backed by two N and one O, with Cl (built at H148), 4.2 Å into the amorphous Si₄O₅N₂ from interface 1: Si147, bonded to the added Cl, with bonds to two N, one Cl and one O", "HSE06": 0.88, "r²SCAN": 0.86, "PBEsol": 0.81}, {"member": "a dangling bond on Si, backed by two N and one O, with F (built at H148), 4.1 Å into the amorphous Si₄O₅N₂ from interface 1: Si147, bonded to the added F, with bonds to two N, one F and one O", "HSE06": 1.04, "r²SCAN": 1.03, "PBEsol": 0.95}, {"member": "a dangling bond on Si, backed by two N and one O, with OH (built at H148), 4.2 Å into the amorphous Si₄O₅N₂ from interface 1: Si147, bonded to the added O, with bonds to two N and two O", "HSE06": 0.59, "r²SCAN": 0.59, "PBEsol": 0.55}], "agreement": {"margin": 0.1, "all methods": {"on_each_member's_sign": {"agree": 3, "disagree": 0}, "on_each_pair's_order": {"agree": 3, "disagree": 0}}, "r²SCAN against HSE06": {"on_each_member's_sign": {"agree": 3, "disagree": 0}, "on_each_pair's_order": {"agree": 3, "disagree": 0}, "mean_difference": -0.01, "mean_absolute_difference_as_percent_of_the_mean_size": 1.2, "mean_absolute_difference_in_changes_between_members_as_percent_of_their_mean_size": 4.4}, "PBEsol against HSE06": {"on_each_member's_sign": {"agree": 3, "disagree": 0}, "on_each_pair's_order": {"agree": 3, "disagree": 0}, "mean_difference": -0.0667, "mean_absolute_difference_as_percent_of_the_mean_size": 8.0, "mean_absolute_difference_in_changes_between_members_as_percent_of_their_mean_size": 11.1}}}]}